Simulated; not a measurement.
{"formula": "IrGe", "space_group": "Pnma", "property": "electron–phonon coupling and superconductivity", "method": {"name": "Harmonic phonons and their coupling to the electrons by linear response in PBEsol, with spin–orbit coupling, and then the isotropic Eliashberg equations, with an assumed μ* of 0.13, the conventional value (arXiv:cond-mat/9604124), which we take at the phonons' root mean square energy", "program": "dft", "known_error": "In our tests on 11 heavy superconductors it gave 0.4 to 3.4 times the measured transition temperatures, and typically 0.8 times."}, "notes": ["The mesh of phonons stands for a supercell 11 Å wide. The electrons' smearing of 0.4 eV, with which the phonons were calculated, can hide a weak charge-density wave. For the sums over the Fermi surface, the phonons and their coupling were interpolated onto a much denser mesh.", "Our own script gets the gap at 0 K, which is Δ and not 2Δ, from the isotropic transition by Mitrović's fit, the coherence length from that gap, and the penetration depth from λ and the plasma energy, as means over directions for a crystal without defects.", "It's in PBEsol since the DFT code's linear response in r²SCAN doesn't take spin–orbit coupling."], "caution": "Some of these results are doubtful; see the notes after them.", "values": {"electron_phonon_coupling_lambda": 0.8, "lambda_by_the_element_that_moves": {"Ir": 0.57, "Ge": 0.23}, "three_lowest_branches_share_of_lambda_percent": 48, "most_strongly_coupled_share_of_the_zone_that_gives_half_of_lambda_percent": 30, "superconducting_temperature_K": 3.5, "superconducting_temperature_at_other_mu_star_K": {"0.10": 4.5, "0.16": 2.6}, "superconducting_temperature_anisotropic_K": 3.9, "superconducting_temperature_by_mcmillans_formula_K": 3.9, "superconducting_temperature_by_allen_and_dynes_formula_K": 4.1, "superconducting_gap_meV": 0.55, "gap_spread_percent": 66, "london_penetration_depth_nm": 59, "coherence_length_nm": 97, "sommerfeld_coefficient_with_phonon_enhancement_mJ_per_K2_per_mol_of_formula_units": 4.9, "states_of_both_spins_at_fermi_level_per_eV_per_atom": 0.58, "plasma_energy_eV": 4.5, "root_mean_square_fermi_speed_1e6_m_per_s": 0.45, "coupling_weighted_logarithmic_mean_phonon_energy_meV": 8.9, "coupling_weighted_root_mean_square_phonon_energy_meV": 14, "lambda_times_mean_square_phonon_energy_meV2": 150, "phonon_energy_below_which_half_of_lambda_lies_meV": 8.2, "highest_phonon_energy_meV": 32}, "measured": ["The measured superconducting critical temperature is 4.7 K (quoted by Panda et al., arXiv:1903.08581, 2019).", "The measured Sommerfeld coefficient is 3.53 mJ/K² per mole of formula units, below 6 K, from the heat capacity, on a polycrystal (Hirai et al., arXiv:1803.07238, 2018).", "A measured coefficient includes the enhancement of the electrons' mass by phonons and by spin fluctuations.", "Measured: Sommerfeld coefficient 1.76 mJ/(K² mol of atoms) (below 6 K, from the heat capacity, on a polycrystal).", "Measured: electron–phonon coupling constant 0.78 (polycrystal, by McMillan's formula, McMillan formula from measured Tc and calorimetric Debye temperature).", "Measured: superconducting temperature 4.7 K (B13, MnP type)."], "structure": {"cell": {"a": 5.569, "b": 3.577, "c": 6.278}, "sites": [["Ir", "4c", 0.0013, 0.25, 0.2094], ["Ge", "4c", 0.1935, 0.25, 0.5785]], "relaxed_in": "r²SCAN", "starting_structure": "a measured one from the Crystallography Open Database"}, "ground_state": {"method": "r²SCAN", "program": "dft", "energy_above_hull_meV_per_atom": 0, "magnetic_order": "none"}, "notes_on_the_results": {"notes": ["The values aren't for the structure given, but for the one to which it relaxes again in PBEsol without spin–orbit coupling, where its volume is 1.4% smaller.", "The density of states is averaged over much less than 0.1 eV, and a mean over that range differs from it.", "The anisotropic transition temperature is from equations that let the gap vary over the Fermi surface, and follow the density of states away from the Fermi level. At a quarter of that temperature, the middle 90% of the states at the Fermi level have gaps of 0.41 to 0.78 meV, a spread of 66% of their mean.", "With an eighth of the points on the mesh for the Fermi surface, λ comes out 2% higher, and the transition 0.1 K higher. The full mesh's density of states is within 3% of the converged one. The phonons' own mesh wasn't refined. At q = (0, 0.5, 0), q = (0, 0.5, 0.5), q = (0.5, 0, 0) and q = (0.5, 0, 0.5) in the reciprocal axes of the cell that is given, where a distortion would double the primitive cell, the phonons are merely interpolated, so an instability there could be missed.", "The remaining notes are on the crystal's structure and ground state.", "Learned potentials relaxed some other structures of this formula and put them higher, and DFT didn't calculate them, so one may still be lower."]}, "run_times": {"this_property": ["PBEsol single point, 2 runs (8 atoms): 8 s (64 k-points) and 21 s (672 k-points) on 4 vCPUs.", "PBEsol relaxation (8 atoms, 320 k-points, 6 steps): 18 s on 4 vCPUs (Intel Xeon 6975P-C).", "PBEsol+SOC DFPT electron–phonon coupling with its ground state, Boltzmann resistivity and Eliashberg equations (8 atoms, 324 k-points, 12-point q-mesh, 6,144-point fine k- and q-mesh): 1.7 h on 60 vCPUs (AMD EPYC).", "Together these used 100 vCPU-hours."]}}